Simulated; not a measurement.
{"formula": "Sc3CuGa3Ge2", "space_group": "P-62m", "property": "relaxed structure and formation energy", "method": {"name": "r²SCAN", "program": "dft", "known_error": "On alloys and other crystals with few anions or none in our tests, it missed measured formation enthalpies by 0.05 eV per atom and volumes by 1.5% on average. Its competing phases and elements may have used any of our builds. Put on one zero, their energies agreed within 0.13 meV per atom in nine of ten, but about one magnetic run in fifty ended in another state."}, "notes": ["A learned potential took the relaxation's first steps, and DFT finished it. No distortion of lower symmetry was looked for, except any that an order of spins or orbitals brings, so the crystal may be unstable against one.", "The hull is built from a list of measured and predicted phases of these elements, in the same method. Most of those were relaxed by a learned potential and then loosely by DFT, which in a few left the potential's cell as it was.", "In our tests the cohesive energies of 22 transition metals missed by 0.4 eV per atom on average, and a compound carries its elements' errors in proportion.", "The states at the Fermi level are averaged over about 0.1 eV.", "The formation energy is relative to hcp Sc (ferromagnetic in r²SCAN, unlike the real metal; the moments lower that metal by about 40 meV per Sc atom), fcc Cu, α-Ga and diamond Ge.", "Our list of phases has no other structure of this formula, so none was compared."], "values": {"formation_energy_eV_per_atom": -0.635, "energy_above_hull_meV_per_atom": 27, "cohesive_energy_eV_per_atom": 4.22, "band_gap_eV": 0.0, "states_at_fermi_level_per_eV_per_atom": 0.39, "unenhanced_sommerfeld_coefficient_mJ_per_K2_per_mol_of_atoms": 0.92, "density_g_per_cm3": 5.95, "volume_Å3_per_atom": 17.15, "magnetic_order": "none", "dimensions_of_bonding": 3, "is_polar": false, "nearest_neighbours_Å": {"Cu–Ga": 2.54, "Ga–Ge": 2.62, "Sc–Cu": 2.7}, "neighbours": {"Sc": "1 Cu at 2.70 Å, 4 Ge at 2.84 Å, 6 Ga (4 at 3.06 and 2 at 3.12 Å) and 4 Sc at 3.56 Å", "Cu": "6 Ga at 2.54 Å and 3 Sc at 2.70 Å", "Ga": "2 Cu at 2.54 Å, 2 Ge at 2.62 Å, 2 Ga at 2.79 Å and 6 Sc (4 at 3.06 and 2 at 3.12 Å)", "Ge": "3 Ga at 2.62 Å and 6 Sc at 2.84 Å"}, "shortest_distances_of_other_pairs_Å": {"Ge–Ge": 3.89, "Cu–Cu": 3.93}, "lowest_mixture_of_other_formulas": [{"formula": "ScGa3", "space_group": "Pm-3m", "share_of_atoms": 0.444, "formation_energy_eV_per_atom": -0.513, "structure_is_from": "the Materials Project"}, {"formula": "ScCuGe", "space_group": "P-62m", "share_of_atoms": 0.333, "formation_energy_eV_per_atom": -0.706, "structure_is_from": "the Materials Project"}, {"formula": "ScGe", "space_group": "Cmcm", "share_of_atoms": 0.222, "formation_energy_eV_per_atom": -0.895, "structure_is_from": "the Materials Project"}], "energy_above_that_mixture_meV_per_atom": 27}, "structure": {"cell": {"a": 6.735, "c": 3.929}, "sites": [["Sc", "3f", 0.4005, 0, 0], ["Cu", "1a", 0, 0, 0], ["Ga", "3g", 0.7611, 0, 0.5], ["Ge", "2d", "1/3", "2/3", 0.5]], "relaxed_in": "r²SCAN", "before_relaxation": {"source": "a calculated one from the Alexandria database", "space_group": "P-62m", "cell": {"a": 6.804, "c": 3.948}, "sites": [["Sc", "3f", 0.4011, 0, 0], ["Cu", "1a", 0, 0, 0], ["Ga", "3g", 0.76, 0, 0.5], ["Ge", "2d", "1/3", "2/3", 0.5]]}}, "notes_on_the_results": {"notes": ["No lower state came from starting with parallel spins."]}, "run_times": {"relaxation_and_ground_state": ["The learned potential PET-MAD, first guess at the structure, which DFT may not use (9 atoms): 16 s on 4 vCPUs (AMD EPYC).", "r²SCAN single point, 5 runs (9 atoms): from 10 s (243 k-points, light settings) to 18 s (832 k-points) on 4 vCPUs (AMD EPYC), summing to 74 s.", "r²SCAN relaxation (9 atoms, 360 k-points, 5 steps): 28 s on 4 vCPUs (AMD EPYC).", "r²SCAN single point with band energies (9 atoms, 360 k-points, bands at 144 k-points): 8 s on 16 vCPUs (AMD EPYC).", "Together these used 10 vCPU-minutes."]}}